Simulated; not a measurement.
{"formula": "ScIr2Al", "space_group": "P4/mmm", "property": "Mössbauer parameters", "of": {"nucleus": "193Ir"}, "method": {"name": "r²SCAN", "program": "dft", "known_error": "These runs use's own PAW data, which differ from the ground state's."}, "notes": ["Spin–orbit coupling is left out, which can move the gradients at and beside Ir. In our tests it moved some heavy elements' by next to nothing, and Bi's in Bi₂Se₃ by over half."], "structure": {"cell": {"a": 4.346, "c": 3.155}, "sites": [["Sc", "1a", 0, 0, 0], ["Ir", "2e", 0, 0.5, 0.5], ["Al", "1c", 0.5, 0.5, 0]], "relaxed_in": "r²SCAN", "starting_structure": "a calculated one from the Open Quantum Materials Database"}, "values": {"sites": {"Ir": {"isomer_shift_mm_per_s": 0.08, "quadrupole_splitting_mm_per_s": -1.44, "Vzz_1e21_V_per_m2": -9.34, "asymmetry": 0.08, "Vzz_axis": "at right angles to c"}}}, "ground_state": {"method": "r²SCAN", "program": "dft", "energy_above_hull_meV_per_atom": 21, "magnetic_order": "none"}, "notes_on_the_results": {"notes": ["The parameters are for atoms at rest. Velocities are for the γ ray of 73 keV. The splitting has the sign of eQVzz, for the ground level's tabulated quadrupole moment Q of +751 mb (Stone, IAEA, INDC(NDS)-0833, 2021).", "By Löwdin's projections in the DFT code, Ir's d orbitals hold 8.13 electrons, and dxy + dx²−y² − (dxz + dyz)/2 − dz² is +0.01, with z along the axis of Vzz. These counts move charge from anions to cations, so they compare only between sites with like neighbours, and to about 0.03 electron. A positive imbalance makes Vzz more positive, but uneven p orbitals, which aren't counted, often outweigh it.", "The isomer shift is against Ir metal, from the density at the nucleus by a straight line that is fitted to the measured shifts of 7 sites. So few sites make the known error itself unsure, and five of them are complex ions, which we calculated in salts of our own choice.", "The remaining notes are on the crystal's structure and ground state.", "The crystal lies 21 meV per atom above another structure of this formula, one from the Materials Project in space group Fm-3m."]}, "run_times": {"this_property": ["r²SCAN single point with electric field gradients (4 atoms, 16,200 k-points): 85 s on 4 vCPUs (Intel Xeon).", "r²SCAN single point with electric field gradients on a coarser k-mesh as a check (4 atoms, 6,656 k-points): 41 s on 4 vCPUs (Intel Xeon).", "r²SCAN single point (4 atoms, 3,388 k-points): 16 s on 4 vCPUs (AMD EPYC).", "Together these used 9.5 vCPU-minutes."]}}